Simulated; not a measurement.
{"formula": "K4ZnAs2", "space_group": "R-3m", "property": "dielectric response", "method": {"name": "r²SCAN perturbation theory for the field, and r²SCAN+rVV10 finite displacements for the vibrations, at 0 K", "program": "dft", "known_error": "In our tests against measurements, in r²SCAN, electronic permittivities of main-group and closed-shell compounds were typically 4% too high (65 crystals), and static ones under 20 were 4% off (85, mostly measured at room temperature)."}, "notes": ["In our tests on crystals that have gaps under 1.5 eV and no Pb or Bi, the electronic permittivity was up to 40% off.", "The indices and the reflectance, at normal incidence, hold well below the gap and above the vibrations, and the polarisability is by Clausius and Mossotti's relation. A single permittivity is a mean over directions, and the single index and the reflectance follow from the mean electronic permittivity. The principal indices are listed lowest first, and the birefringence is their spread.", "Tensors have x along a and y in the plane of a and b, and a Born tensor is that of the atom at its site's listed position, with a row for each direction of the field. An element's sites are numbered in the structure's order.", "The listed frequencies are harmonic, at Γ and transverse, with each degenerate set given once. Stability away from Γ wasn't calculated.", "The remaining notes are on the crystal's structure and ground state.", "The gap in r²SCAN+rVV10 is typically 20 to 30% too narrow, by our tests."], "caution": "Some of these results are doubtful; see the notes after them.", "structure": {"cell": {"a": 5.69, "c": 26.706}, "sites": [["K", "6c", 0, 0, 0.2085], ["K", "6c", 0, 0, 0.3829], ["Zn", "3a", 0, 0, 0], ["As", "6c", 0, 0, 0.0854]], "relaxed_in": "r²SCAN+rVV10", "starting_structure": "a measured one from the Crystallography Open Database"}, "values": {"static_permittivity": 7.68, "electronic_permittivity": 4.5, "ionic_permittivity": 3.19, "refractive_index": 2.12, "principal_refractive_indices": [2.0, 2.0, 2.343], "birefringence": 0.342, "reflectance_below_the_gap": 0.129, "electronic_polarisability_Å3_per_formula_unit": 32.1, "static_permittivity_tensor": [[6.38, 0, 0], [0, 6.38, 0], [0, 0, 10.3]], "electronic_permittivity_tensor": [[4.0, 0, 0], [0, 4.0, 0], [0, 0, 5.49]], "born_charges_e": [{"site": "K1", "mean": 1.02, "tensor": [[0.88, 0, 0], [0, 0.88, 0], [0, 0, 1.31]]}, {"site": "K2", "mean": 0.92, "tensor": [[1.04, 0, 0], [0, 1.04, 0], [0, 0, 0.68]]}, {"site": "Zn", "mean": 0.24, "tensor": [[-0.63, 0, 0], [0, -0.63, 0], [0, 0, 2.0]]}, {"site": "As", "mean": -2.06, "tensor": [[-1.6, 0, 0], [0, -1.6, 0], [0, 0, -2.99]]}], "infrared_active_frequencies_cm-1": [68, 96, 116, 122, 125, 333], "permittivity_that_each_adds": [0.97, 0.19, 0.55, 0.5, 0.85, 0.14], "other_optical_frequencies_cm-1": [38, 75, 115, 116, 131, 216], "highest_polar_longitudinal_frequency_cm-1": 346}, "ground_state": {"method": "r²SCAN+rVV10", "program": "dft", "energy_above_hull_meV_per_atom": 0, "magnetic_order": "none"}, "notes_on_the_results": {"notes": ["The least direct gap is only 1.17 eV in r²SCAN+rVV10, whose gaps are usually too narrow, so the electronic permittivity and the figures that grow with it may be too large. In our tests r²SCAN's ε∞ was 7% above measurement in GaAs, but 29% in Cu₂O, whose band edge has d states.", "Of the 3.19 that the ions add to the mean permittivity, 0.97 comes from the vibration at 68 cm⁻¹ (kinetic energy 73% K and 17% As), 0.85 from that at 125 cm⁻¹ (74% K, 14% Zn and 12% As) and 0.55 from that at 116 cm⁻¹ (47% As, 29% K and 24% Zn). The polar vibrations' mean frequency, weighted by what each adds and taken over inverse squares, is 94 cm⁻¹.", "The lowest optical vibration's kinetic energy is 67% As and 33% K, and the highest one's 68% Zn and 32% As.", "The structure's symmetry forbids piezoelectricity."]}, "run_times": {"this_property": ["r²SCAN+rVV10 finite-difference Γ-point phonons with their ground state (7 atoms, 108 k-points): 27 s on 16 vCPUs (AMD EPYC).", "r²SCAN DFPT permittivity and Born charges with their ground state (7 atoms, 108 k-points, further k-points of its own for the field's response): 25 s on 16 vCPUs (AMD EPYC).", "Together these used 14 vCPU-minutes."]}}